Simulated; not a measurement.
{"material": "amorphous SiO₂/largely crystalline HfO₂ with an oxide layer of 75% Sc and 25% Ag", "family": "dipole layers between amorphous silica and largely crystalline hafnia", "design": {"dopant": "Sc", "codopant": "Ag", "share": 25}, "added_cations_1e14_per_cm2": {"Ag": 1.81, "Sc": 5.44}, "method": "Learned potentials made this structure. NEP89 quenched the two films, and PET-MAD relaxed them, and then, with every mass set to 25 u, melted the middle of the stack at 5000 K, held it at 3200 K for 4.5 ps, cooled it to 1400 K in 9 ps and then to 100 K, and relaxed it. r²SCAN at 500 eV (PAW, Γ point, dipole correction) then relaxed it for up to 12 steps, towards 0.12 eV/Å. Atoms tagged 0 stayed where the potentials put them, and those tagged 2 moved as one body. The undoped stacks' and crystalline oxides' values were calculated beforehand in the DFT code, with the same PAW files. A threshold shift is the vacuum step of a blank, which is the same stack with a layer of HfO₂, less this stack's.", "check_against_measurements": "This method missed its check: for six elements, differences between mean shifts were 0.32 V off, where 0.25 was allowed and predicting no change gives 0.44. That supports a large change's direction, and not its size. The other quantities are unchecked. No measured shift was compared for Ag. Measured with Sc alone, in other stacks: −0.05 V for a whole film of its oxide, with fixed charge taken out (Adachi et al., ECS Transactions 11(4), 157, 2007).", "limits": "There is no silicon channel, gate metal or fixed charge, and the layer was put at the interface by hand. The potentials have no explicit long-range electrostatics. PET-MAD's energies favour large dipoles more than r²SCAN's do, so it probably exaggerates differences between layers. The slab's free faces can set its gap. The melt's height is fixed by an assumed volume for each oxide, which the added thickness mostly repeats.", "note": "This is one small glass. Its step scatters from glass to glass by 0.6 to 1.2 V, depending on the layer, so only the mean of many is a prediction. A state's shares are as the DFT code divides it among the atoms, and another division would give other shares.", "zero_of_the_shifts": "The blank only adds HfO₂ to HfO₂, which should shift nothing, yet its vacuum step lies 0.26 ± 0.05 V from that of the stack with no layer, for an unknown cause. So the zero of these shifts is unsure by about that much, and those from the blank were mostly more negative than the measured ones.", "threshold_shift_of_all_cells_V": {"mean": -0.388, "standard_error": 0.074, "cells": 125, "mean_from_the_stack_with_no_layer": -0.122}, "r2SCAN": {"vacuum_step_hafnia_less_silica_eV": -2.114, "slab_gap_eV": 3.603, "highest_filled_state_shares": {"O": 0.44, "Si": 0.01, "Hf": 0.01, "Sc": 0.01, "Ag": 0.53}, "lowest_empty_state_shares": {"O": 0.44, "Si": 0.02, "Hf": 0.17, "Sc": 0.04, "Ag": 0.32}, "threshold_shift_V": 0.526, "largest_force_left_eV_per_angstrom": 1.306, "dopants": {"Ag": {"effective_coordination_number": 3.42, "oxygen_bond_angstrom": 2.451, "share_of_its_oxygens_on_Si": 0.75, "share_of_its_oxygens_on_Hf": 0.62}, "Sc": {"effective_coordination_number": 5.04, "oxygen_bond_angstrom": 2.091, "share_of_its_oxygens_on_Si": 0.55, "share_of_its_oxygens_on_Hf": 0.45}}, "Si_O_Si_bridges": 40, "oxygens_on_one_Si": 16, "O_O_bonds": 0}, "structure_from_the_learned_potentials": {"cell_angstrom": [10.5, 10.5, 29.0], "elements": "O Si O O Si O O O O O O O Si Si O O Si Si O O Si O O O O O O Si Si O Si Si O Si Si Si O Si O O O Si Si O O O O O Si Si O O Si Si O O O O O O Si O O O O Si O O O O Si O O O O Hf O O Hf O O O O O O O Hf O O O O O O Hf O O O O Hf O O O Hf Hf O O Hf Hf O O O O O O O O Hf O Hf O Hf Hf O Hf O Hf O Hf O Hf Hf O Hf O O Hf O Hf Hf O O Hf O Hf O O Sc Sc Ag Sc Sc O Sc O O O O Sc O Ag O O", "tags": "111010100010011100000100100111111011000101011111000100100001010010110010122222112211112221212122112212111122211111121222122221212111212122211211111111111111111111", "positions_angstrom": [[4.339, 5.177, 10.426], [1.319, 8.061, 13.675], [10.413, 1.933, 10.781], [10.174, 3.996, 5.363], [6.251, 2.156, 11.795], [6.128, 1.006, 5.841], [5.733, 1.59, 10.353], [4.032, 7.667, 8.464], [0.287, 7.834, 7.679], [8.171, 8.088, 8.028], [7.897, 1.935, 11.951], [9.475, 1.37, 5.754], [5.433, 10.312, 6.735], [2.983, 5.056, 9.516], [9.853, 8.438, 10.017], [9.284, 10.276, 11.685], [9.619, 8.668, 8.429], [2.504, 10.096, 6.997], [2.319, 4.42, 5.742], [2.261, 8.677, 6.195], [0.765, 8.012, 6.135], [6.862, 6.968, 10.051], [1.303, 0.606, 6.624], [10.314, 9.224, 5.524], [5.912, 6.32, 12.338], [5.412, 8.695, 6.418], [7.575, 3.194, 5.665], [5.075, 4.979, 11.872], [6.639, 7.56, 11.532], [6.152, 3.763, 11.803], [5.052, 8.969, 15.68], [8.969, 1.182, 10.949], [10.056, 4.312, 10.016], [4.936, 7.294, 7.16], [7.906, 3.028, 16.357], [0.574, 3.445, 10.906], [6.409, 2.52, 7.967], [6.594, 1.3, 9.028], [6.242, 6.45, 7.607], [2.04, 3.906, 10.297], [8.523, 5.543, 8.587], [9.479, 8.671, 11.59], [10.264, 0.127, 6.408], [8.13, 1.078, 9.558], [0.592, 3.762, 12.494], [0.902, 8.106, 15.287], [5.188, 9.48, 14.174], [7.37, 2.234, 15.06], [9.132, 2.937, 6.072], [0.816, 5.0, 5.995], [6.099, 10.469, 8.218], [3.109, 8.767, 10.907], [6.217, 2.586, 6.342], [9.75, 4.507, 8.461], [2.253, 6.568, 9.558], [9.269, 3.171, 7.676], [0.504, 5.069, 7.593], [4.152, 6.164, 6.284], [0.719, 6.55, 5.431], [5.767, 8.886, 11.568], [3.755, 4.588, 6.514], [4.01, 4.546, 12.984], [2.544, 9.824, 8.589], [3.454, 4.271, 8.078], [0.151, 8.13, 12.563], [7.463, 6.754, 8.6], [6.76, 4.1, 16.844], [9.323, 3.882, 16.271], [3.888, 0.28, 6.594], [4.923, 3.544, 6.016], [2.884, 8.24, 9.429], [9.679, 10.195, 7.871], [1.161, 0.588, 19.695], [2.685, 2.474, 21.617], [10.459, 2.465, 21.812], [4.089, 7.715, 22.107], [2.717, 0.717, 23.568], [7.969, 0.717, 23.568], [10.234, 4.443, 18.047], [3.264, 1.076, 14.962], [10.453, 5.962, 21.816], [7.963, 4.216, 23.582], [8.694, 4.154, 19.599], [4.724, 2.444, 16.618], [3.867, 7.487, 19.982], [8.303, 1.985, 17.608], [9.336, 4.212, 22.107], [2.713, 4.214, 23.577], [0.278, 0.71, 23.626], [3.536, 8.383, 15.983], [2.676, 5.96, 21.62], [3.838, 4.314, 19.984], [7.926, 5.96, 21.622], [7.778, 6.124, 19.512], [7.936, 2.476, 21.621], [10.46, 9.46, 21.808], [6.575, 0.378, 19.217], [9.23, 9.45, 17.953], [1.427, 2.465, 23.199], [7.966, 7.713, 23.572], [2.323, 9.334, 13.551], [5.524, 7.72, 23.637], [5.041, 7.526, 18.3], [0.073, 0.587, 17.89], [2.782, 1.079, 17.822], [6.013, 5.654, 18.792], [4.089, 4.216, 22.107], [6.678, 2.468, 23.204], [5.205, 9.465, 21.815], [5.986, 7.848, 16.408], [9.04, 0.778, 19.961], [1.292, 9.326, 17.735], [9.189, 7.739, 19.988], [1.059, 4.415, 19.736], [4.247, 9.394, 18.404], [0.274, 7.713, 23.632], [4.872, 4.119, 17.933], [5.529, 0.716, 23.629], [9.341, 7.711, 22.104], [5.522, 4.216, 23.636], [7.963, 9.522, 19.533], [4.095, 0.718, 22.103], [2.714, 7.713, 23.574], [6.673, 5.965, 23.207], [5.21, 2.469, 21.814], [7.64, 2.227, 19.489], [5.202, 5.968, 21.821], [2.532, 9.565, 19.481], [2.683, 9.464, 21.619], [2.49, 5.826, 19.459], [10.475, 7.775, 18.287], [2.185, 4.439, 15.391], [1.426, 9.46, 23.199], [0.759, 0.921, 16.058], [7.935, 9.463, 21.62], [2.194, 2.467, 19.484], [0.272, 4.212, 23.633], [9.346, 0.712, 22.102], [6.676, 9.465, 23.201], [3.782, 0.851, 20.026], [5.477, 10.398, 16.436], [1.422, 5.96, 23.203], [6.73, 7.948, 19.336], [4.835, 0.893, 18.141], [8.155, 7.876, 12.076], [5.338, 1.341, 12.844], [2.157, 4.654, 13.435], [2.1, 9.951, 15.558], [6.818, 5.958, 15.709], [4.209, 9.692, 12.362], [5.323, 1.289, 14.89], [9.05, 6.216, 17.972], [2.303, 6.484, 15.935], [1.052, 6.068, 17.589], [0.474, 2.561, 18.188], [1.381, 7.689, 19.673], [3.721, 6.069, 17.637], [2.473, 2.416, 16.237], [5.746, 2.682, 19.016], [9.287, 2.942, 13.754], [2.868, 3.618, 17.908], [2.074, 6.612, 13.733]]}, "structure_after_r2SCAN": {"cell_angstrom": [10.5, 10.5, 29.0], "elements": "O Si O O Si O O O O O O O Si Si O O Si Si O O Si O O O O O O Si Si O Si Si O Si Si Si O Si O O O Si Si O O O O O Si Si O O Si Si O O O O O O Si O O O O Si O O O O Si O O O O Hf O O Hf O O O O O O O Hf O O O O O O Hf O O O O Hf O O O Hf Hf O O Hf Hf O O O O O O O O Hf O Hf O Hf Hf O Hf O Hf O Hf O Hf Hf O Hf O O Hf O Hf Hf O O Hf O Hf O O Sc Sc Ag Sc Sc O Sc O O O O Sc O Ag O O", "tags": "111010100010011100000100100111111011000101011111000100100001010010110010122222112211112221212122112212111122211111121222122221212111212122211211111111111111111111", "positions_angstrom": [[4.272, 5.298, 10.447], [1.337, 8.677, 13.517], [10.391, 2.058, 10.957], [10.174, 3.996, 5.363], [6.197, 2.255, 11.757], [6.128, 1.006, 5.841], [5.715, 1.6, 10.341], [4.032, 7.667, 8.464], [0.287, 7.834, 7.679], [8.171, 8.088, 8.028], [7.828, 2.082, 11.947], [9.475, 1.37, 5.754], [5.433, 10.312, 6.735], [2.956, 5.097, 9.489], [9.818, 8.51, 10.015], [9.14, 10.395, 11.669], [9.619, 8.668, 8.429], [2.504, 10.096, 6.997], [2.319, 4.42, 5.742], [2.261, 8.677, 6.195], [0.765, 8.012, 6.135], [6.9, 6.979, 10.06], [1.303, 0.606, 6.624], [10.314, 9.224, 5.524], [5.879, 6.465, 12.305], [5.412, 8.695, 6.418], [7.575, 3.194, 5.665], [5.026, 5.127, 11.877], [6.648, 7.667, 11.482], [6.034, 3.855, 11.778], [4.792, 9.628, 15.377], [8.923, 1.327, 10.979], [10.046, 4.347, 10.015], [4.936, 7.294, 7.16], [7.457, 4.035, 15.977], [0.577, 3.569, 10.958], [6.409, 2.52, 7.967], [6.594, 1.3, 9.028], [6.242, 6.45, 7.607], [2.032, 3.954, 10.29], [8.523, 5.543, 8.587], [9.41, 8.815, 11.551], [10.264, 0.127, 6.408], [8.139, 1.188, 9.559], [0.59, 4.112, 12.486], [0.756, 8.77, 15.072], [4.976, 9.296, 13.88], [6.911, 3.187, 14.736], [9.132, 2.937, 6.072], [0.816, 5.0, 5.995], [6.099, 10.469, 8.218], [3.118, 8.778, 10.895], [6.217, 2.586, 6.342], [9.75, 4.507, 8.461], [2.21, 6.606, 9.529], [9.269, 3.171, 7.676], [0.504, 5.069, 7.593], [4.152, 6.164, 6.284], [0.719, 6.55, 5.431], [5.857, 9.033, 11.383], [3.755, 4.588, 6.514], [3.954, 4.767, 13.038], [2.544, 9.824, 8.589], [3.454, 4.271, 8.078], [0.178, 8.44, 12.453], [7.463, 6.754, 8.6], [6.336, 5.079, 16.562], [8.849, 4.92, 15.832], [3.888, 0.28, 6.594], [4.923, 3.544, 6.016], [2.881, 8.263, 9.41], [9.679, 10.195, 7.871], [0.698, 1.546, 19.204], [2.156, 3.441, 21.244], [9.93, 3.432, 21.439], [3.56, 8.682, 21.734], [2.188, 1.684, 23.195], [7.44, 1.684, 23.196], [9.731, 5.317, 17.658], [2.77, 2.096, 14.543], [9.924, 6.929, 21.444], [7.434, 5.183, 23.21], [8.275, 5.096, 19.28], [4.406, 3.313, 16.313], [3.33, 8.436, 19.614], [7.974, 3.047, 17.251], [8.807, 5.179, 21.735], [2.184, 5.181, 23.205], [-0.251, 1.677, 23.254], [3.323, 9.083, 15.946], [2.147, 6.926, 21.247], [3.326, 5.288, 19.654], [7.397, 6.927, 21.249], [7.309, 7.075, 19.139], [7.407, 3.443, 21.249], [9.931, 10.427, 21.436], [6.218, 1.316, 18.594], [8.751, 10.367, 17.563], [0.898, 3.432, 22.827], [7.437, 8.68, 23.2], [2.264, 9.992, 13.404], [4.995, 8.687, 23.264], [4.572, 8.419, 17.948], [-0.405, 1.478, 17.426], [2.396, 1.545, 17.171], [5.539, 6.575, 18.512], [3.56, 5.183, 21.734], [6.149, 3.435, 22.832], [4.676, 10.432, 21.443], [5.82, 8.779, 16.327], [8.554, 1.703, 19.613], [0.788, 10.193, 17.336], [8.723, 8.68, 19.6], [0.585, 5.261, 19.367], [3.951, 10.323, 18.196], [-0.255, 8.68, 23.259], [4.486, 4.996, 17.642], [5.0, 1.683, 23.257], [8.812, 8.678, 21.732], [4.993, 5.183, 23.263], [7.486, 10.435, 19.137], [3.566, 1.685, 21.731], [2.185, 8.68, 23.202], [6.144, 6.932, 22.835], [4.681, 3.436, 21.442], [7.211, 3.171, 19.1], [4.673, 6.935, 21.448], [2.093, 10.511, 19.013], [2.154, 10.43, 21.246], [1.973, 6.78, 19.147], [10.004, 8.674, 17.884], [1.847, 5.183, 15.203], [0.897, 10.427, 22.827], [0.275, 1.699, 15.589], [7.406, 10.43, 21.247], [1.651, 3.421, 19.188], [-0.257, 5.179, 23.261], [8.817, 1.679, 21.729], [6.147, 10.432, 22.829], [3.252, 1.856, 19.584], [4.915, 11.238, 15.785], [0.893, 6.927, 22.831], [6.239, 8.868, 19.074], [4.384, 1.794, 17.727], [8.151, 7.947, 12.105], [5.224, 1.468, 12.788], [2.077, 5.254, 13.266], [1.875, 10.843, 15.347], [6.881, 7.03, 15.342], [4.292, 9.909, 12.136], [4.799, 2.411, 14.529], [8.559, 7.133, 17.575], [2.011, 7.213, 15.738], [0.593, 6.895, 17.312], [0.149, 3.481, 17.596], [0.875, 8.625, 19.29], [3.259, 6.831, 17.394], [1.918, 3.221, 15.925], [5.307, 3.591, 18.772], [9.181, 3.296, 13.694], [2.587, 4.182, 17.646], [2.141, 7.244, 13.62]]}, "run_times": ["melt and quench of 2 cells with the learned potential PET-MAD, 64 runs (162 atoms): 1,986 to 4,595 s each on 4 vCPUs (AMD EPYC, Intel Xeon).", "r²SCAN relaxation, 125 runs (162 atoms): 136 to 668 s each on 16 vCPUs (AMD EPYC, Intel Xeon).", "HSE06 single point, 4 runs (162 atoms): 524 to 683 s each on 16 vCPUs (AMD EPYC)."]}